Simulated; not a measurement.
{"formula": "RhP2", "space_group": "P2_1/c", "property": "surface energy and band edges", "of": {"face": "(0 0 1)", "termination": "P, with P at 0.29 Å and Rh at 0.42 Å beneath it as cut"}, "method": {"name": "r²SCAN on a slab", "program": "dft"}, "notes": ["The cut breaks 11.9 Rh–P (2.32 to 2.41 Å) and 3.0 Rh–Rh (2.83 Å) bonds per nm², for the two new faces together.", "The slab is bare and stoichiometric. A learned potential (PET-OMat) chose its cut and starting positions, from which r²SCAN relaxed it."], "caution": "Some of these results are doubtful; see the notes after them.", "values": {"surface_energy_J_per_m2": null, "ionisation_energy_eV": null, "electron_affinity_eV": null}, "structure": {"cell": {"a": 5.766, "b": 5.81, "c": 5.858, "beta": 112.47}, "sites": [["Rh", "4e", 0.2278, 0.0016, 0.2105], ["P", "4e", 0.1656, 0.1226, 0.813], ["P", "4e", 0.3398, 0.6198, 0.1335]], "relaxed_in": "r²SCAN", "starting_structure": "a calculated one from the Materials Project", "slab": {"atoms": 24, "thickness_A": 10.8, "surface_cell": {"a": 5.77, "b": 5.81, "gamma": 90.0}}}, "ground_state": {"method": "r²SCAN", "program": "dft", "energy_above_hull_meV_per_atom": 0, "magnetic_order": "none"}, "notes_on_the_results": {"notes": ["More than 3.5 Å below the face, neighbouring atoms move 0.6 Å against each other as the slab relaxes, so it may no longer be a piece of this crystal. So its figures are unreliable, and none is given as a value.", "The remaining notes are on the crystal's structure and ground state.", "In r²SCAN, a gap as narrow as this crystal's is often half the real one, or less."], "on_the_method": {"known_error": "None applies, since it gives no value."}}, "run_times": {"this_property": ["The learned potential PET-OMat, first guess at the structure, which DFT may not use (12 atoms): 9 s on 4 vCPUs (AMD EPYC).", "The learned potential PET-OMat, screening and relaxations of candidate slabs, 3 runs (at most 128 atoms): from 29 s (1 face) to 3.5 min (14 faces) on 16 vCPUs, summing to 4.8 min.", "r²SCAN relaxation in a fixed cell, 6 runs (cell with vacuum): from 11 s (24 atoms, 16 k-points, 7 steps) to 77 s (36 atoms, 49 k-points, 4 steps) on 16 vCPUs (AMD EPYC), summing to 3.3 min.", "r²SCAN single point, 6 runs: from 11 s (24 atoms, 9 k-points, cell with vacuum) to 36 s (24 atoms, 25 k-points, cell with vacuum) on 4 vCPUs, summing to 2.2 min.", "r²SCAN single point, 4 runs: from 16 s (36 atoms, 25 k-points, cell with vacuum) to 2.2 min (36 atoms, 100 k-points, cell with vacuum) on 16 vCPUs (AMD EPYC), summing to 4.1 min.", "r²SCAN single point with band energies (36 atoms, 25 k-points, bands at 28 k-points, cell with vacuum): 22 s on 16 vCPUs (AMD EPYC).", "r²SCAN single point with band energies, 2 runs (12 atoms, bands at 1 k-point): 10 s (90 k-points) and 12 s (5×5×5 k-mesh) on 4 vCPUs (AMD EPYC).", "HSE06 single point with band energies (12 atoms, 90 k-points, bands at 7 k-points): 27 s on 16 vCPUs (AMD EPYC).", "HSE06 single point, 2 runs (24 atoms, cell with vacuum): 3.1 min (9 k-points) and 5.4 min (16 k-points) on 16 vCPUs (AMD EPYC).", "Together these used 5.9 vCPU-hours.", "These runs were for 3 cuts of its faces together."]}}